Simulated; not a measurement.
{"material": "amorphous SiO₂/largely crystalline HfO₂ with an oxide layer of C, at 10.9×10¹⁴ cations/cm²", "family": "thinner and thicker dipole layers between amorphous silica and largely crystalline hafnia", "design": {"dopant": "C", "codopant": null, "share": 50, "cations": 12}, "added_cations_1e14_per_cm2": {"C": 10.88}, "method": "Learned potentials made this structure. NEP89 quenched the two films, and PET-MAD relaxed them, and then, with every mass set to 25 u, melted the middle of the stack at 5000 K, held it at 3200 K for 4.5 ps, cooled it to 1400 K in 9 ps and then to 100 K, and relaxed it. r²SCAN at 500 eV (PAW, Γ point, dipole correction) then relaxed it for up to 12 steps, towards 0.12 eV/Å. Atoms tagged 0 stayed where the potentials put them, and those tagged 2 moved as one body. The undoped stacks' and crystalline oxides' values were calculated beforehand in the DFT code, with the same PAW files. A threshold shift is the vacuum step of a blank, which is the same stack with a layer of HfO₂, less this stack's. In trials with C alone, at eight cations a cell, no chain of bonds joined the silica to the hafnia in 12 of 16 cells. The shift of such a cell is that of two separate faces with the oxide between them, and not of a bonded gate stack. About half of the carbon was free CO₂. The blank's layer has as many cations as this one. What HSE06 adds to the blank is taken from a blank with eight. No cell was tested for whether bonds still join the silica to the hafnia.", "check_against_measurements": "At this dose the method failed its check. With La, Al and Y, mean shifts from the blank were 0.37 V off, where predicting no shift gives 0.29, though the three came out in the measured order. From the stack with no layer, which wasn't the check's zero, they were 0.20 V off. The measured values were interpolated or scaled from other doses, and the other elements and quantities are unchecked at this one. No measured shift was compared for C.", "limits": "There is no silicon channel, gate metal or fixed charge, and the layer was put at the interface by hand. The potentials have no explicit long-range electrostatics. PET-MAD's energies favour large dipoles more than r²SCAN's do, so it probably exaggerates differences between layers. The slab's free faces can set its gap. The melt's height is fixed by an assumed volume for each oxide, which the added thickness mostly repeats.", "note": "This is one small glass. Its step scatters from glass to glass by 0.6 to 1.2 V, depending on the layer, so only the mean of many is a prediction. A state's shares are as the DFT code divides it among the atoms, and another division would give other shares.", "zero_of_the_shifts": "The blank only adds HfO₂ to HfO₂, which should shift nothing, yet its vacuum step lies 0.41 ± 0.05 V from that of the stack with no layer, for an unknown cause. So the zero of these shifts is unsure by about that much, and those from the blank were mostly more negative than the measured ones.", "left_out_of_the_mean_because": "the gap was under 0.2 eV", "r2SCAN": {"vacuum_step_hafnia_less_silica_eV": -0.517, "slab_gap_eV": 0.001, "highest_filled_state_shares": {"Si": 0.0, "O": 1.0, "Hf": 0.0, "C": 0.0}, "lowest_empty_state_shares": {"Si": 0.0, "O": 1.0, "Hf": 0.0, "C": 0.0}, "threshold_shift_V": -1.141, "largest_force_left_eV_per_angstrom": 0.453, "dopants": {"C": {"effective_coordination_number": 1.91, "oxygen_bond_angstrom": 1.164, "share_of_its_oxygens_on_Si": 0.0, "share_of_its_oxygens_on_Hf": 0.17}}, "Si_O_Si_bridges": 48, "oxygens_on_one_Si": 0, "O_O_bonds": 1}, "structure_from_the_learned_potentials": {"cell_angstrom": [10.5, 10.5, 32.0], "elements": "Si O Si Si Si O O O O Si O O Si O O O O O Si O O Si O O Si Si O Si O Si O O O O Si O O Si O Si O O O Si Si O Si Si Si O Si O O O Si O O O O O O O O Si O O O O O Si O O Hf O Hf O O O O O O Hf O O O Hf Hf O Hf O O Hf Hf Hf O O Hf O Hf O O Hf Hf Hf O Hf O O O Hf O O Hf Hf Hf O O O O O O Hf O O Hf O O O O O O O O O O Hf O O Hf Hf O O O O C O O O O O O O C C C C O C O C O C O O O O O O O O O O O C C C C O O O", "tags": "000010011100010000011100110110011101101110000110110000111001101111001000221212122212212122222111211121122122221122122121122111222221111112111111111111111111111111111111111111111111", "positions_angstrom": [[8.664, 9.329, 6.141], [10.185, 8.838, 6.08], [7.684, 6.596, 5.994], [7.259, 2.282, 8.42], [7.868, 8.834, 11.535], [2.057, 10.131, 6.062], [5.978, 1.662, 7.626], [2.692, 5.484, 11.142], [4.428, 7.364, 11.818], [2.794, 2.381, 8.98], [9.453, 3.037, 5.147], [3.985, 9.291, 7.537], [4.941, 5.082, 6.167], [10.123, 10.414, 9.332], [10.035, 4.465, 7.396], [1.264, 8.725, 8.126], [8.048, 9.364, 7.661], [1.68, 3.224, 8.193], [7.469, 8.053, 8.461], [7.379, 1.766, 19.56], [3.575, 7.296, 9.365], [2.059, 9.918, 12.099], [6.226, 5.941, 5.651], [8.746, 0.332, 5.531], [5.269, 4.348, 9.074], [3.938, 6.36, 10.654], [8.416, 2.32, 7.305], [9.159, 0.764, 10.333], [4.172, 3.177, 9.208], [5.539, 1.998, 6.08], [4.389, 0.881, 5.81], [0.089, 7.999, 10.368], [1.941, 9.79, 10.472], [7.866, 1.42, 9.629], [3.386, 0.126, 6.851], [2.214, 2.04, 10.428], [0.503, 4.908, 9.859], [2.026, 5.938, 6.015], [8.552, 10.296, 11.467], [4.834, 8.934, 11.704], [6.76, 3.71, 9.004], [6.88, 1.986, 5.158], [7.811, 8.13, 5.393], [4.512, 8.522, 8.838], [0.859, 4.606, 8.31], [10.083, 1.888, 11.032], [1.095, 2.115, 11.583], [1.22, 8.806, 6.504], [1.15, 5.049, 11.351], [5.164, 5.348, 10.333], [9.922, 4.499, 5.767], [8.8, 5.603, 5.372], [1.813, 5.718, 7.616], [5.887, 7.891, 8.32], [10.493, 7.723, 11.976], [1.106, 3.634, 12.159], [6.388, 9.01, 12.211], [4.932, 5.23, 7.771], [3.539, 5.602, 5.549], [3.645, 9.751, 12.484], [1.511, 0.883, 12.575], [0.9, 5.006, 5.251], [4.825, 9.441, 10.149], [0.729, 9.235, 9.54], [7.78, 8.174, 10.042], [8.932, 7.951, 12.407], [4.967, 3.49, 5.856], [1.839, 7.519, 5.762], [0.4, 6.181, 12.226], [8.409, 1.913, 5.734], [7.998, 6.759, 7.609], [3.024, 1.074, 8.095], [6.241, 5.233, 25.327], [7.353, 3.483, 25.036], [4.543, 0.034, 22.62], [10.074, 10.481, 24.839], [0.752, 7.252, 21.101], [7.683, 1.734, 26.85], [0.326, 5.209, 23.192], [4.874, 1.73, 26.802], [10.073, 3.476, 24.835], [3.577, 10.48, 26.426], [5.665, 0.473, 21.059], [2.104, 10.48, 25.034], [7.354, 10.485, 25.037], [1.836, 8.836, 21.502], [0.989, 1.73, 25.316], [8.369, 6.645, 21.524], [0.991, 8.73, 25.318], [2.432, 8.731, 26.848], [2.432, 1.733, 26.842], [8.829, 3.48, 26.424], [0.991, 5.229, 25.317], [10.107, 3.362, 22.645], [0.782, 8.77, 23.221], [0.681, 3.137, 21.036], [6.242, 8.734, 25.325], [8.126, 10.461, 21.449], [10.064, 7.016, 22.644], [0.79, 1.649, 23.178], [4.825, 10.483, 24.843], [4.606, 6.895, 22.77], [6.189, 0.294, 19.122], [8.828, 10.483, 26.425], [7.685, 5.232, 26.853], [1.874, 1.584, 21.194], [10.126, 1.731, 26.795], [4.875, 5.232, 26.801], [2.103, 6.98, 25.035], [6.238, 1.734, 25.326], [2.894, 2.079, 19.479], [8.772, 1.781, 22.969], [3.577, 6.98, 26.427], [3.575, 3.48, 26.426], [9.721, 10.489, 22.744], [10.072, 6.979, 24.835], [4.875, 8.73, 26.798], [5.778, 6.917, 21.147], [2.432, 5.23, 26.847], [3.125, 10.383, 21.179], [8.494, 4.331, 12.398], [8.831, 6.981, 26.426], [7.685, 8.737, 26.852], [3.438, 8.492, 22.701], [4.546, 3.536, 22.782], [6.121, 5.244, 23.207], [4.824, 6.981, 24.842], [10.127, 5.229, 26.792], [4.824, 3.481, 24.843], [2.104, 3.482, 25.03], [10.127, 8.726, 26.794], [5.915, 1.742, 23.221], [8.811, 8.646, 22.923], [3.391, 1.945, 22.547], [3.553, 5.244, 22.563], [7.332, 8.545, 21.44], [7.204, 3.158, 16.31], [7.353, 6.984, 25.042], [7.266, 1.884, 21.559], [6.946, 5.189, 21.353], [4.531, 2.642, 18.067], [5.982, 8.844, 23.019], [5.76, 3.518, 21.196], [0.566, 10.437, 21.174], [7.307, 5.458, 18.878], [6.82, 2.76, 12.73], [2.862, 8.123, 19.449], [4.24, 0.5, 18.598], [10.029, 2.936, 15.132], [8.376, 3.814, 21.6], [10.223, 3.63, 18.14], [0.239, 1.424, 18.629], [1.826, 9.61, 16.028], [3.786, 4.99, 16.575], [5.642, 6.678, 14.324], [4.407, 1.571, 14.648], [4.314, 8.192, 17.65], [7.071, 2.074, 16.656], [4.899, 7.476, 14.718], [3.89, 1.798, 18.689], [2.659, 4.802, 16.389], [10.032, 4.094, 15.233], [9.998, 8.238, 18.418], [6.375, 5.875, 13.923], [3.807, 2.535, 14.419], [4.911, 5.224, 16.742], [6.963, 0.953, 16.973], [7.622, 5.767, 17.854], [1.618, 8.492, 16.252], [2.04, 0.23, 15.816], [6.784, 8.998, 19.524], [10.01, 5.246, 15.339], [5.026, 0.618, 14.886], [10.491, 2.535, 18.396], [7.652, 3.552, 12.561], [3.596, 8.179, 18.545], [9.447, 8.364, 19.392], [7.247, 8.748, 16.023], [8.382, 9.138, 15.86], [1.067, 8.749, 12.695]]}, "structure_after_r2SCAN": {"cell_angstrom": [10.5, 10.5, 32.0], "elements": "Si O Si Si Si O O O O Si O O Si O O O O O Si O O Si O O Si Si O Si O Si O O O O Si O O Si O Si O O O Si Si O Si Si Si O Si O O O Si O O O O O O O O Si O O O O O Si O O Hf O Hf O O O O O O Hf O O O Hf Hf O Hf O O Hf Hf Hf O O Hf O Hf O O Hf Hf Hf O Hf O O O Hf O O Hf Hf Hf O O O O O O Hf O O Hf O O O O O O O O O O Hf O O Hf Hf O O O O C O O O O O O O C C C C O C O C O C O O O O O O O O O O O C C C C O O O", "tags": "000010011100010000011100110110011101101110000110110000111001101111001000221212122212212122222111211121122122221122122121122111222221111112111111111111111111111111111111111111111111", "positions_angstrom": [[8.664, 9.329, 6.141], [10.185, 8.838, 6.08], [7.684, 6.596, 5.994], [7.259, 2.282, 8.42], [7.868, 8.834, 11.53], [2.057, 10.131, 6.062], [5.978, 1.662, 7.626], [2.68, 5.494, 11.129], [4.43, 7.364, 11.816], [2.794, 2.38, 8.981], [9.453, 3.037, 5.147], [3.985, 9.291, 7.537], [4.941, 5.082, 6.167], [10.122, 10.413, 9.328], [10.035, 4.465, 7.396], [1.264, 8.725, 8.126], [8.048, 9.364, 7.661], [1.68, 3.224, 8.193], [7.469, 8.053, 8.461], [7.716, 1.68, 19.373], [3.574, 7.298, 9.366], [2.055, 9.912, 12.1], [6.226, 5.941, 5.651], [8.746, 0.332, 5.531], [5.266, 4.348, 9.073], [3.935, 6.361, 10.655], [8.416, 2.32, 7.305], [9.161, 0.765, 10.33], [4.171, 3.176, 9.203], [5.539, 1.998, 6.08], [4.389, 0.881, 5.81], [0.086, 7.995, 10.363], [1.937, 9.786, 10.473], [7.868, 1.421, 9.627], [3.386, 0.126, 6.851], [2.218, 2.039, 10.431], [0.495, 4.905, 9.856], [2.026, 5.938, 6.015], [8.559, 10.292, 11.46], [4.834, 8.936, 11.705], [6.759, 3.712, 8.999], [6.88, 1.986, 5.158], [7.811, 8.13, 5.393], [4.512, 8.522, 8.838], [0.859, 4.606, 8.31], [10.085, 1.89, 11.026], [1.096, 2.115, 11.582], [1.22, 8.806, 6.504], [1.144, 5.048, 11.346], [5.16, 5.347, 10.334], [9.922, 4.499, 5.767], [8.8, 5.603, 5.372], [1.813, 5.718, 7.616], [5.887, 7.891, 8.32], [10.486, 7.719, 11.971], [1.105, 3.636, 12.152], [6.389, 9.013, 12.204], [4.932, 5.23, 7.771], [3.539, 5.602, 5.549], [3.639, 9.743, 12.484], [1.511, 0.881, 12.571], [0.9, 5.006, 5.251], [4.822, 9.441, 10.149], [0.726, 9.234, 9.541], [7.779, 8.174, 10.039], [8.927, 7.947, 12.401], [4.967, 3.49, 5.856], [1.839, 7.519, 5.762], [0.388, 6.176, 12.22], [8.409, 1.913, 5.734], [7.998, 6.759, 7.609], [3.024, 1.074, 8.095], [6.55, 5.201, 25.175], [7.662, 3.451, 24.885], [4.862, 0.016, 22.482], [10.383, 10.449, 24.687], [1.002, 7.253, 20.915], [7.992, 1.702, 26.699], [0.643, 5.174, 23.024], [5.183, 1.699, 26.651], [10.382, 3.444, 24.683], [3.886, 10.448, 26.274], [5.906, 0.516, 20.876], [2.413, 10.448, 24.882], [7.663, 10.454, 24.886], [2.14, 8.785, 21.372], [1.298, 1.698, 25.164], [8.672, 6.588, 21.373], [1.3, 8.699, 25.167], [2.741, 8.7, 26.697], [2.741, 1.701, 26.69], [9.138, 3.449, 26.272], [1.3, 5.197, 25.165], [10.404, 3.338, 22.476], [1.085, 8.726, 23.07], [0.949, 3.069, 20.849], [6.551, 8.703, 25.173], [8.383, 10.429, 21.348], [10.361, 6.978, 22.481], [1.096, 1.618, 23.021], [5.134, 10.452, 24.691], [4.926, 6.868, 22.615], [6.395, 0.307, 18.956], [9.137, 10.451, 26.274], [7.994, 5.2, 26.701], [2.128, 1.518, 21.102], [10.435, 1.7, 26.644], [5.184, 5.2, 26.65], [2.412, 6.949, 24.883], [6.547, 1.702, 25.174], [3.026, 1.808, 19.219], [9.079, 1.758, 22.801], [3.886, 6.948, 26.275], [3.884, 3.449, 26.274], [10.0, 10.445, 22.603], [10.38, 6.948, 24.683], [5.184, 8.698, 26.647], [6.095, 6.887, 20.972], [2.741, 5.198, 26.696], [3.402, 10.353, 21.104], [8.31, 4.591, 11.98], [9.14, 6.949, 26.275], [7.994, 8.705, 26.701], [3.729, 8.426, 22.57], [4.873, 3.517, 22.632], [6.442, 5.216, 23.049], [5.133, 6.949, 24.69], [10.436, 5.197, 26.64], [5.133, 3.449, 24.692], [2.413, 3.45, 24.879], [10.436, 8.694, 26.643], [6.227, 1.708, 23.064], [9.102, 8.598, 22.763], [3.696, 1.96, 22.366], [3.882, 5.218, 22.385], [7.642, 8.502, 21.256], [7.101, 2.892, 16.016], [7.662, 6.952, 24.89], [7.575, 1.858, 21.374], [7.254, 5.156, 21.171], [4.996, 2.156, 18.226], [6.279, 8.822, 22.847], [6.071, 3.487, 21.034], [0.837, 10.379, 21.024], [7.397, 5.294, 18.671], [6.643, 3.006, 12.296], [3.373, 7.871, 19.552], [4.312, 0.101, 18.499], [9.89, 3.118, 14.767], [8.678, 3.784, 21.435], [9.86, 3.559, 18.03], [0.142, 1.401, 18.317], [2.267, 10.042, 16.468], [3.328, 4.37, 16.75], [5.715, 6.52, 14.484], [4.457, 2.142, 14.193], [4.823, 7.753, 17.749], [7.061, 1.795, 16.357], [5.04, 7.402, 14.814], [4.087, 1.382, 18.637], [2.269, 3.889, 16.71], [9.942, 4.255, 15.002], [10.048, 8.612, 18.442], [6.391, 5.64, 14.146], [3.806, 3.082, 13.994], [4.378, 4.874, 16.774], [7.047, 0.664, 16.676], [7.481, 5.513, 17.578], [2.083, 8.989, 16.924], [2.438, 0.589, 16.004], [7.058, 9.034, 19.361], [9.989, 5.389, 15.234], [5.114, 1.206, 14.393], [10.251, 2.482, 18.193], [7.474, 3.804, 12.14], [4.11, 7.842, 18.645], [9.55, 8.522, 19.448], [8.061, 8.218, 15.8], [9.112, 8.693, 15.44], [1.061, 8.742, 12.685]]}, "run_times": ["melt and quench of 2 cells with the learned potential PET-MAD, 64 runs (180 atoms): 2,877 to 6,051 s each on 4 vCPUs (AMD EPYC, Intel Xeon).", "r²SCAN relaxation, 117 runs (180 atoms): 285 to 1,718 s each on 16 vCPUs (AMD EPYC, Intel Xeon).", "HSE06 single point, 3 runs (180 atoms): 545 to 676 s each on 16 vCPUs (AMD EPYC).", "r²SCAN relaxation, 4 runs (180 atoms): 902 to 1,943 s each on 16 vCPUs (AMD EPYC, Intel Xeon)."]}